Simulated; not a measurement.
{"material": "amorphous SiO₂/largely crystalline HfO₂ with an oxide layer of 75% Yb and 25% Ti", "family": "dipole layers between amorphous silica and largely crystalline hafnia", "design": {"dopant": "Ti", "codopant": "Yb", "share": 75}, "added_cations_1e14_per_cm2": {"Ti": 1.81, "Yb": 5.44}, "method": "Learned potentials made this structure. NEP89 quenched the two films, and PET-MAD relaxed them, and then, with every mass set to 25 u, melted the middle of the stack at 5000 K, held it at 3200 K for 4.5 ps, cooled it to 1400 K in 9 ps and then to 100 K, and relaxed it. r²SCAN in VASP at 420 eV (PAW, Γ point, dipole correction) then relaxed it for up to 12 steps, towards 0.12 eV/Å. Atoms tagged 0 stayed where the potentials put them, and those tagged 2 moved as one body. A threshold shift is the vacuum step of a blank, which is the same stack with a layer of HfO₂, less this stack's. The learned potential is poor for open 4f shells, so it melted Lu in place of Yb, and only the DFT relaxation tells the two apart. There Yb is trivalent, with its 4f electrons held in the core, so their levels are left out of the gap. Our DFT code has no PAW file of Eu, Gd or Yb with 4f in the core, so VASP calculated these cells. The undoped ones are our DFT code's.", "check_against_measurements": "This method missed its check: for six elements, differences between mean shifts were 0.32 V off, where 0.25 was allowed and predicting no change gives 0.44. That supports a large change's direction, and not its size. The other quantities are unchecked. Measured with Ti alone, in other stacks: about +0.25 V for 1 nm of its oxide (Maeng et al., Applied Physics Letters 96, 082905, 2010). No measured shift was compared for Yb.", "limits": "There is no silicon channel, gate metal or fixed charge, and the layer was put at the interface by hand. The potentials have no explicit long-range electrostatics. PET-MAD's energies favour large dipoles more than r²SCAN's do, so it probably exaggerates differences between layers. The slab's free faces can set its gap. The melt's height is fixed by an assumed volume for each oxide, which the added thickness mostly repeats.", "note": "This is one small glass. Its step scatters from glass to glass by 0.6 to 1.2 V, depending on the layer, so only the mean of many is a prediction. A state's shares are of its weight inside VASP's PAW spheres, and another division would give other shares.", "zero_of_the_shifts": "The blank only adds HfO₂ to HfO₂, which should shift nothing, yet its vacuum step lies 0.26 ± 0.05 V from that of the stack with no layer, for an unknown cause. So the zero of these shifts is unsure by about that much, and those from the blank were mostly more negative than the measured ones. This layer's mean shift is negative from the blank and positive from the stack with no layer, so the calculation doesn't show which way it moves a threshold.", "threshold_shift_of_all_cells_V": {"mean": -0.137, "standard_error": 0.068, "cells": 126, "mean_from_the_stack_with_no_layer": 0.123}, "r2SCAN": {"vacuum_step_hafnia_less_silica_eV": -1.435, "slab_gap_eV": 3.434, "highest_filled_state_shares": {"Si": 0.0, "O": 0.87, "Hf": 0.01, "Yb": 0.11, "Ti": 0.01}, "lowest_empty_state_shares": {"Si": 0.0, "O": 0.08, "Hf": 0.04, "Yb": 0.03, "Ti": 0.85}, "threshold_shift_V": 0.039, "largest_force_left_eV_per_angstrom": 0.244, "dopants": {"Ti": {"effective_coordination_number": 4.23, "oxygen_bond_angstrom": 1.858, "share_of_its_oxygens_on_Si": 0.25, "share_of_its_oxygens_on_Hf": 0.38}, "Yb": {"effective_coordination_number": 5.4, "oxygen_bond_angstrom": 2.199, "share_of_its_oxygens_on_Si": 0.43, "share_of_its_oxygens_on_Hf": 0.52}}, "Si_O_Si_bridges": 41, "oxygens_on_one_Si": 14, "O_O_bonds": 0}, "structure_from_the_learned_potentials": {"cell_angstrom": [10.5, 10.5, 29.0], "elements": "Si O O Si O O O O O O O O O O Si O O O O Si O Si O Si O O O Si O O Si O Si Si O O O O O Si O O Si Si Si Si Si O O O O O O Si Si O O O Si Si Si Si O O O O O O Si Si O O O O Hf O O Hf Hf O O Hf O O O O O Hf Hf O O Hf Hf O O Hf O O O O O Hf O O O Hf Hf Hf O O Hf O O O Hf O O O O O O O O Hf O Hf Hf Hf Hf O O O O O O O O Hf Hf Hf Hf O O O O O O O Yb Yb Yb O Ti O O Yb O O Yb Ti Yb O O O O", "tags": "100111110011010010000000101011011001100100010100000110010011110011111001221221222221111112221121211121212221121212221122112211212111221212221111111111111111111111111", "positions_angstrom": [[5.182, 4.529, 9.699], [6.033, 1.217, 6.318], [3.886, 8.082, 8.634], [2.363, 4.207, 10.734], [4.31, 8.115, 12.602], [10.489, 7.185, 11.848], [0.04, 1.004, 8.975], [6.417, 3.478, 9.873], [4.447, 2.524, 8.044], [1.002, 2.716, 5.281], [3.018, 3.678, 12.128], [8.057, 1.855, 11.334], [8.086, 0.843, 8.003], [1.37, 7.84, 9.696], [3.244, 1.565, 8.574], [6.092, 9.52, 7.85], [1.984, 5.726, 11.044], [9.304, 9.105, 8.052], [6.905, 5.936, 6.046], [1.547, 9.244, 5.884], [5.449, 5.414, 8.297], [9.769, 4.477, 8.513], [0.288, 3.91, 7.413], [2.596, 6.413, 6.008], [6.699, 8.891, 12.286], [10.462, 9.365, 5.605], [8.862, 10.133, 10.374], [6.982, 0.121, 7.02], [2.796, 0.208, 17.781], [3.591, 4.143, 9.649], [2.14, 1.703, 5.896], [8.204, 4.367, 11.761], [4.396, 4.301, 12.693], [4.805, 9.402, 8.821], [7.857, 9.764, 5.952], [8.954, 3.371, 9.354], [9.5, 8.379, 17.701], [8.753, 5.523, 7.823], [1.642, 5.239, 5.41], [1.79, 0.764, 16.598], [5.622, 3.816, 6.145], [9.032, 7.354, 5.989], [8.516, 5.862, 6.259], [9.129, 0.632, 11.645], [4.952, 2.414, 6.494], [0.906, 1.72, 10.167], [9.152, 8.893, 6.417], [4.192, 6.049, 5.988], [2.104, 0.169, 5.344], [2.278, 7.878, 5.302], [9.487, 4.816, 5.398], [2.523, 1.445, 10.028], [0.169, 1.248, 11.516], [5.515, 5.344, 6.661], [2.284, 7.912, 8.385], [5.083, 9.608, 10.416], [2.138, 6.531, 7.563], [2.01, 1.713, 7.532], [9.229, 0.026, 8.861], [9.773, 9.32, 16.352], [0.693, 6.609, 10.54], [7.893, 3.283, 10.592], [3.814, 0.082, 8.412], [1.738, 9.137, 7.488], [10.405, 5.588, 9.562], [1.062, 3.36, 10.246], [5.199, 5.074, 11.342], [4.64, 0.113, 13.036], [5.162, 9.404, 12.036], [0.465, 4.179, 5.823], [3.65, 2.209, 5.546], [4.454, 5.583, 13.687], [7.298, 10.117, 23.653], [2.05, 3.106, 23.67], [7.794, 8.697, 19.577], [2.051, 10.11, 23.658], [4.494, 6.602, 23.719], [2.209, 8.521, 19.589], [5.923, 3.106, 22.179], [9.738, 3.109, 23.716], [7.298, 3.113, 23.646], [0.678, 10.111, 22.186], [9.74, 6.613, 23.71], [3.994, 8.182, 18.782], [8.392, 2.1, 17.649], [6.466, 8.501, 18.031], [0.832, 3.044, 20.006], [2.136, 1.194, 19.552], [7.583, 4.901, 19.58], [2.05, 6.613, 23.669], [4.494, 3.1, 23.714], [0.68, 3.112, 22.195], [2.25, 4.605, 19.664], [8.749, 6.81, 19.735], [10.063, 4.86, 21.901], [4.843, 10.015, 18.268], [2.086, 8.358, 21.707], [0.936, 10.048, 19.991], [4.496, 6.706, 16.397], [8.571, 10.394, 16.13], [7.335, 8.36, 21.701], [2.639, 5.904, 16.707], [10.061, 8.362, 21.895], [8.492, 2.843, 14.828], [2.09, 4.863, 21.714], [8.593, 8.361, 23.284], [3.342, 1.353, 23.292], [7.429, 1.432, 19.542], [6.654, 0.683, 14.69], [7.336, 4.868, 21.697], [10.287, 6.618, 18.427], [4.493, 10.103, 23.717], [6.194, 6.491, 20.072], [9.739, 10.111, 23.709], [8.589, 1.361, 23.28], [7.333, 1.361, 21.695], [9.109, 4.95, 18.058], [6.222, 10.058, 20.065], [10.062, 1.364, 21.896], [4.807, 1.354, 21.895], [3.304, 2.9, 19.377], [8.702, 10.404, 19.507], [4.812, 4.857, 21.904], [3.342, 8.352, 23.292], [6.191, 3.287, 19.974], [5.348, 6.794, 18.274], [8.59, 4.86, 23.284], [4.698, 1.233, 14.714], [5.924, 10.106, 22.184], [1.595, 7.507, 17.835], [8.723, 3.137, 19.888], [10.014, 5.177, 14.08], [2.086, 1.365, 21.707], [4.81, 8.354, 21.901], [4.644, 9.997, 16.089], [7.3, 6.612, 23.663], [6.342, 5.01, 17.82], [0.681, 6.611, 22.192], [5.929, 6.607, 22.189], [3.345, 4.854, 23.297], [10.004, 3.158, 18.335], [3.684, 5.57, 18.738], [1.061, 6.599, 20.084], [1.113, 4.849, 17.951], [2.164, 6.908, 15.05], [3.663, 4.205, 16.431], [9.627, 8.311, 15.057], [6.214, 7.798, 14.625], [5.517, 4.708, 15.387], [4.194, 8.232, 14.861], [4.968, 3.268, 18.086], [5.022, 3.132, 13.642], [7.643, 1.703, 15.894], [3.528, 10.29, 19.962], [5.815, 1.276, 18.261], [6.116, 6.812, 12.782], [2.709, 1.322, 15.401], [5.908, 2.625, 16.079], [0.362, 7.033, 13.876], [8.572, 4.297, 13.625], [7.704, 9.381, 14.245], [0.735, 10.065, 16.261], [0.983, 1.824, 17.618], [9.004, 10.451, 13.041], [7.196, 5.326, 14.109]]}, "structure_after_r2SCAN": {"cell_angstrom": [10.5, 10.5, 29.0], "elements": "Si O O Si O O O O O O O O O O Si O O O O Si O Si O Si O O O Si O O Si O Si Si O O O O O Si O O Si Si Si Si Si O O O O O O Si Si O O O Si Si Si Si O O O O O O Si Si O O O O Hf O O Hf Hf O O Hf O O O O O Hf Hf O O Hf Hf O O Hf O O O O O Hf O O O Hf Hf Hf O O Hf O O O Hf O O O O O O O O Hf O Hf Hf Hf Hf O O O O O O O O Hf Hf Hf Hf O O O O O O O Yb Yb Yb O Ti O O Yb O O Yb Ti Yb O O O O", "tags": "100111110011010010000000101011011001100100010100000110010011110011111001221221222221111112221121211121212221121212221122112211212111221212221111111111111111111111111", "positions_angstrom": [[5.148, 4.449, 9.619], [6.033, 1.217, 6.318], [3.886, 8.082, 8.634], [2.325, 4.239, 10.72], [4.467, 7.868, 12.352], [10.363, 7.232, 11.744], [0.056, 0.995, 8.963], [6.376, 3.367, 9.782], [4.447, 2.524, 8.044], [1.002, 2.716, 5.281], [3.0, 3.698, 12.094], [8.104, 1.934, 11.394], [8.086, 0.843, 8.003], [1.374, 7.85, 9.696], [3.244, 1.565, 8.574], [6.092, 9.52, 7.85], [1.9, 5.742, 11.092], [9.304, 9.105, 8.052], [6.905, 5.936, 6.046], [1.547, 9.244, 5.884], [5.449, 5.414, 8.297], [9.769, 4.477, 8.513], [0.288, 3.91, 7.413], [2.596, 6.413, 6.008], [6.827, 8.737, 12.114], [10.462, 9.365, 5.605], [8.836, 10.191, 10.363], [6.982, 0.121, 7.02], [2.805, 0.004, 17.527], [3.522, 4.181, 9.595], [2.14, 1.703, 5.896], [8.109, 4.48, 11.595], [4.454, 4.197, 12.586], [4.805, 9.402, 8.821], [7.857, 9.764, 5.952], [8.943, 3.35, 9.312], [9.601, 8.367, 17.516], [8.753, 5.523, 7.823], [1.642, 5.239, 5.41], [1.859, 0.664, 16.344], [5.622, 3.816, 6.145], [9.032, 7.354, 5.989], [8.516, 5.862, 6.259], [9.149, 0.661, 11.641], [4.952, 2.414, 6.494], [0.912, 1.73, 10.152], [9.152, 8.893, 6.417], [4.192, 6.049, 5.988], [2.104, 0.169, 5.344], [2.278, 7.878, 5.302], [9.487, 4.816, 5.398], [2.532, 1.467, 10.03], [0.187, 1.262, 11.506], [5.515, 5.344, 6.661], [2.284, 7.912, 8.385], [5.142, 9.647, 10.373], [2.138, 6.531, 7.563], [2.01, 1.713, 7.532], [9.234, 0.034, 8.849], [9.826, 9.272, 16.144], [0.648, 6.633, 10.5], [7.851, 3.282, 10.519], [3.814, 0.082, 8.412], [1.738, 9.137, 7.488], [10.411, 5.589, 9.529], [1.036, 3.372, 10.228], [5.214, 4.975, 11.236], [4.691, -0.202, 13.028], [5.276, 9.221, 11.92], [0.465, 4.179, 5.823], [3.65, 2.209, 5.546], [4.643, 5.471, 13.569], [7.43, 10.113, 23.309], [2.182, 3.102, 23.326], [7.93, 8.662, 19.259], [2.182, 10.107, 23.314], [4.625, 6.599, 23.375], [2.307, 8.543, 19.228], [6.054, 3.102, 21.834], [9.869, 3.106, 23.372], [7.429, 3.109, 23.302], [0.809, 10.107, 21.842], [9.871, 6.609, 23.366], [4.114, 8.153, 18.541], [8.517, 2.069, 17.362], [6.574, 8.452, 17.751], [0.939, 3.043, 19.687], [2.26, 1.173, 19.247], [7.713, 4.883, 19.257], [2.182, 6.609, 23.324], [4.625, 3.097, 23.37], [0.811, 3.108, 21.851], [2.353, 4.581, 19.342], [8.867, 6.757, 19.429], [10.194, 4.857, 21.557], [4.969, 9.966, 17.994], [2.218, 8.355, 21.362], [1.049, 10.058, 19.7], [4.582, 6.677, 16.156], [8.599, 10.31, 15.949], [7.466, 8.356, 21.357], [2.767, 5.834, 16.417], [10.193, 8.358, 21.551], [8.669, 2.734, 14.55], [2.221, 4.859, 21.369], [8.724, 8.357, 22.939], [3.474, 1.35, 22.947], [7.556, 1.398, 19.222], [6.739, 0.62, 14.445], [7.468, 4.865, 21.353], [10.407, 6.576, 18.131], [4.625, 10.099, 23.373], [6.326, 6.465, 19.759], [9.871, 10.107, 23.365], [8.721, 1.357, 22.936], [7.465, 1.358, 21.351], [9.231, 4.915, 17.747], [6.364, 10.03, 19.744], [10.193, 1.36, 21.552], [4.938, 1.35, 21.551], [3.394, 2.878, 19.06], [8.816, 10.383, 19.199], [4.943, 4.853, 21.56], [3.474, 8.349, 22.948], [6.321, 3.275, 19.657], [5.438, 6.771, 18.003], [8.721, 4.857, 22.939], [4.811, 1.153, 14.533], [6.056, 10.103, 21.84], [1.692, 7.479, 17.513], [8.84, 3.119, 19.57], [10.188, 5.085, 13.862], [2.218, 1.362, 21.363], [4.942, 8.351, 21.557], [4.78, 9.933, 15.891], [7.431, 6.608, 23.318], [6.447, 4.996, 17.515], [0.812, 6.608, 21.848], [6.06, 6.603, 21.845], [3.477, 4.85, 22.953], [10.118, 3.125, 18.031], [3.793, 5.54, 18.45], [1.174, 6.584, 19.756], [1.228, 4.827, 17.634], [2.297, 6.864, 14.774], [3.794, 4.155, 16.176], [9.65, 8.198, 14.905], [6.297, 7.653, 14.429], [5.716, 4.72, 15.261], [4.286, 8.168, 14.576], [5.078, 3.224, 17.83], [5.091, 2.954, 13.398], [7.745, 1.643, 15.628], [3.657, 10.3, 19.661], [5.911, 1.239, 17.983], [6.309, 6.618, 12.572], [2.817, 1.223, 15.185], [6.04, 2.592, 15.831], [0.447, 6.99, 13.705], [8.718, 4.218, 13.414], [7.738, 9.266, 14.097], [0.762, 10.029, 15.949], [1.101, 1.764, 17.352], [9.06, 10.421, 13.009], [7.39, 5.245, 14.01]]}, "run_times": ["melt and quench of 2 cells with the learned potential PET-MAD, 64 runs (165 atoms): 2,220 to 6,643 s each on 4 vCPUs (AMD EPYC, Intel Xeon).", "r²SCAN relaxation in VASP, 127 runs (165 atoms): 1,233 to 15,288 s each on 16 vCPUs (AMD EPYC, Intel Xeon).", "HSE06 single point in VASP, 4 runs (165 atoms): 1,239 to 1,842 s each on 16 vCPUs (AMD EPYC, Intel Xeon)."]}